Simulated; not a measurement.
{"formula": "MgSiO3", "space_group": "C2/c", "property": "core-level shift in X-ray photoemission", "of": {"line": "Mg 2p", "reference": "magnesium, in space group 194"}, "method": {"name": "r²SCAN without spin–orbit coupling, with a core electron taken out of one atom in a supercell of 60 atoms, and the valence electrons relaxed (ΔSCF). Our own script subtracts the reference crystal's result", "program": "VASP 6.6.1, with our DFT code and pydefect 0.10.1 for a charged supercell's images", "known_error": "In our tests on 16 lines of oxides with a gap, 11 shifts were 0.4 to 1.5 eV above the measured ones, by 1.1 on average, and the others, which were Ti's and those of the narrow-gap Bi₂O₂Se, were up to 0.8 below them."}, "notes": ["The hole leaves the supercell charged. The screening part includes a correction of +0.87 eV for its periodic images, with the electrons' permittivity of 2.8 that our DFT code gives in r²SCAN.", "Where Mg is bonded to oxygen or fluorine, as here, its line is less sure than usual. In our tests on oxides, a second code's shifts differed from VASP's by 0.3 to 0.5 eV.", "Counted from the valence band's top, as the known error's measurements of such crystals are too, a shift tells as much of that top as of the atom's charge. Counted from the Fermi level, as most spectra are, the line would lie higher by up to that top's real distance from the conduction band. The top is r²SCAN's, whose error differs between kinds of state, so a small shift between two crystals with unlike tops may be the functional's.", "The sites of Mg are numbered as the structure lists them, and a value without a site is the mean over its atoms.", "A positive shift is a higher binding energy than the reference's. The initial-state part is from the level's depth in the ground state, and the screening part is positive where the hole is screened less well than in the reference. Satellites, vibrations and surfaces are left out.", "The level's depth is from the crystal's own cell, and the screening part from two runs of the supercell with the same settings, with the hole and without. There the hole's atom is a species of its own, and the others may have softer PAW files.", "The reference was calculated at its measured structure.", "The remaining notes are on the crystal's structure and ground state.", "A real form can lie above another if it is made at high pressure or temperature. DFT can also misrank two forms, as r²SCAN puts rutile above anatase, and hcp Co above bcc.", "The gap in r²SCAN is typically 20 to 30% too narrow, by our tests."], "values": {"binding_energy_from_the_valence_band_top_eV": 48.27, "binding_energy_shift_eV": -1.23, "initial_state_part_eV": -3.86, "screening_part_eV": 2.63, "binding_energy_from_the_valence_band_top_by_site_eV": {"Mg1": 47.93, "Mg2": 48.61}, "binding_energy_shift_by_site_eV": {"Mg1": -1.57, "Mg2": -0.89}, "initial_state_part_by_site_eV": {"Mg1": -4.17, "Mg2": -3.56}, "screening_part_by_site_eV": {"Mg1": 2.6, "Mg2": 2.67}, "counted_from": "the valence band's top", "reference_counted_from": "the Fermi level"}, "structure": {"cell": {"a": 9.39, "b": 8.818, "c": 4.993, "beta": 102.45}, "sites": [["Mg", "4e", 0, 0.0958, 0.25], ["Mg", "4e", 0, 0.7286, 0.25], ["Si", "8f", 0.2017, 0.4095, 0.2853], ["O", "8f", 0.1211, 0.2656, 0.1322], ["O", "8f", 0.1218, 0.0916, 0.6408], ["O", "8f", 0.1469, 0.4419, 0.5785]], "relaxed_in": "r²SCAN", "starting_structure": "a calculated one from the Materials Project"}, "ground_state": {"method": "r²SCAN", "program": "our DFT code", "energy_above_hull_meV_per_atom": 9, "magnetic_order": "none"}, "notes_on_the_results": {"notes": ["The remaining notes are on the crystal's structure and ground state.", "The crystal lies 9 meV per atom above another structure of this formula, a measured one (COD 1548551) in space group P2_1/c."]}, "run_times": {"this_property": ["Our DFT code, r²SCAN DFPT permittivity and Born charges with their ground state (20 atoms, 48 k-points, further k-points of its own for the field's response): 8 s on 16 vCPUs (AMD EPYC).", "pydefect, image-charge correction: 2 s on 4 vCPUs (AMD EPYC).", "Its runs, timed or not, include those on its reference."]}}